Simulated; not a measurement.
{"formula": "ThFe2Al10", "space_group": "Cmcm", "property": "orbital make-up of the electronic states", "method": {"name": "r²SCAN, with Löwdin's projections of the states", "program": "our DFT code", "known_error": "In our tests on 61 crystals, our DFT code and VASP agreed within 0.05 eV on a centre and 1 point on a share nine times in ten, but another choice of orbitals often changes a share by 10 to 60% of itself, and typically moves a centre by 0.1 eV, or by 0.3 for an early metal's d and 0.7 for a metal's p."}, "notes": ["Our DFT code projects the states on free atoms' orbitals, made orthogonal by Löwdin's method, and our own script averages over energy, so counts and shares are approximate.", "A shell's centre is the mean energy of the middle 80% of its filled states, over all its element's atoms, and its marks are the means around their 10% and 90% points. Its count includes its share of the bonds, so a formally empty shell has one too.", "Energies are from the Fermi level, and states are counted down to −12 eV, or −17 for Th 6d and Al 3p. A shell may have gaps between its marks, so its centre is a mean and needn't be a level. Weight in a distant band can pull a mark far out, and the centre too.", "Densities of states are of both spins, and are converged to about 5%, except beside narrow peaks and in dips. Those at the Fermi level are averaged over about 0.1 eV, so beside a steep edge they take in its tail.", "The rest of the states lies in shells that aren't named, such as most elements' outer s, or in no orbital, as between the atoms. Most metals' empty p shells aren't projected on, so their neighbours' counts and shares take in part of that weight.", "The d shell of Th is wide enough to take in part of the neighbours' states, so its weight in the filled states and at the Fermi level can be too high.", "The f shell of Th is empty in the free atom, so its count is mixed in from other states, and its weight in the filled states and at the Fermi level depends much on the projection.", "These states are calculated without spin–orbit coupling, which would split Th 5f and Th 6d.", "The remaining notes are on the crystal's structure and ground state.", "r²SCAN can give a metal moments that are too large, or that the real one lacks, and can choose the wrong order."], "structure": {"cell": {"a": 8.911, "b": 10.208, "c": 8.983}, "sites": [["Th", "4c", 0, 0.125, 0.25], ["Fe", "8d", 0.25, 0.25, 0], ["Al", "8e", 0.2283, 0, 0], ["Al", "8f", 0, 0.162, 0.5996], ["Al", "8f", 0, 0.3771, 0.0506], ["Al", "8g", 0.1484, 0.6291, 0.25], ["Al", "8g", 0.2303, 0.3628, 0.25]], "relaxed_in": "r²SCAN", "starting_structure": "a calculated one from the Materials Project"}, "values": {"filled_shells": {"Th 6d": {"electrons_per_atom": 3.2, "centre_eV": -3.06, "lower_mark_eV": -6.7, "upper_mark_eV": -0.7}, "Th 5f": {"electrons_per_atom": 0.6, "centre_eV": -1.52, "lower_mark_eV": -4.2, "upper_mark_eV": -0.3}, "Fe 3d": {"electrons_per_atom": 7.1, "centre_eV": -1.73, "lower_mark_eV": -3.6, "upper_mark_eV": -0.6}, "Al 3p": {"electrons_per_atom": 2.1, "centre_eV": -4.07, "lower_mark_eV": -8.4, "upper_mark_eV": -1.0}}, "states_at_the_fermi_level_per_eV_per_atom": 0.21, "mean_states_per_eV_per_atom_in_ranges_from_the_fermi_level": {"−1.5 to 0 eV": 0.6, "−0.3 to 0 eV": 0.33, "0 to 0.3 eV": 0.24, "0 to 1.5 eV": 0.51}, "shares_at_the_fermi_level_percent": {"Al 3p": 36, "Fe 3d": 34, "Th 6d": 11, "Th 5f": 6, "the rest": 14}, "states_at_the_fermi_level_per_eV_per_atom_of_its_element": {"Th 6d": 0.3, "Th 5f": 0.15, "Fe 3d": 0.46, "Al 3p": 0.097}}, "ground_state": {"method": "r²SCAN", "program": "our DFT code", "energy_above_hull_meV_per_atom": 0, "magnetic_order": "antiferromagnetic"}, "notes_on_the_results": {"notes": ["Within 1.5 eV of the Fermi level the density of states, per eV and atom and averaged over about 0.1 eV, is highest (0.82) at −1.45 eV. Within 1.5 eV of the Fermi level it is lowest (0.20) at +0.05 eV."]}, "run_times": {"this_property": ["Our DFT code, r²SCAN single point with density of states (26 atoms, 144 k-points, 800-point k-mesh for the density of states, spin-polarised): 5.3 min on 16 vCPUs (AMD EPYC)."]}}